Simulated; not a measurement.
{"formula": "C12H8N4O", "space_group": "Fdd2", "property": "spin–orbit splittings at the band edges", "method": {"name": "r²SCAN with spin–orbit coupling", "program": "dft", "known_error": "In our tests on 11 semiconductors with no atom heavier than tellurium, r²SCAN's split-off energies were typically 5% under the measured ones (in Carrier and Wei, arXiv:cond-mat/0403409), while its gaps are usually too narrow, and its spin splittings have had only one test against measurement (Sakano et al., arXiv:1205.3005)."}, "notes": ["The bands, and so the gap, were made self-consistent with spin–orbit coupling, with no atom moved.", "Coordinates of k are in the reciprocal axes of the conventional cell.", "The remaining notes are on the crystal's structure and ground state.", "In a crystal of molecules, the gap in r²SCAN+rVV10 was typically 35 to 45% narrower than by G₀W₀ in our tests."], "values": {"r²SCAN_gap_without_the_coupling_eV": 3.6, "r²SCAN_gap_with_the_coupling_eV": 3.6, "valence_top_at": "Γ", "conduction_bottom_at": "near k = (0.5, 0, 0)", "valence_spin_splitting_meV": 0, "valence_spin_splitting_coefficient_α_eV_Å": "under 0.05", "conduction_spin_splitting_meV": 0}, "structure": {"cell": {"a": 12.742, "b": 21.523, "c": 7.574}, "sites": [["C", "16b", 0.017, 0.1723, 0.007], ["C", "16b", 0.0322, 0.1308, 0.869], ["C", "16b", 0.0441, 0.4795, 0.8367], ["C", "16b", 0.0672, 0.2297, 1], ["C", "16b", 0.0968, 0.1481, 0.7299], ["C", "16b", 0.1072, 0.4567, 0.9848], ["H", "16b", -0.0051, 0.0857, 0.8682], ["H", "16b", 0.0323, 0.3393, 0.6187], ["H", "16b", 0.0575, 0.2632, 0.106], ["H", "16b", 0.1111, 0.1163, 0.6216], ["O", "8a", 0, 0, 0.0712], ["N", "16b", 0.0697, 0.4675, 0.6731], ["N", "16b", 0.1213, 0.4973, 0.1169]], "relaxed_in": "r²SCAN+rVV10", "starting_structure": "a measured one from the Crystallography Open Database"}, "ground_state": {"method": "r²SCAN+rVV10", "program": "dft", "energy_above_hull_meV_per_atom": 351, "magnetic_order": "none"}, "notes_on_the_results": {"notes": ["Without the coupling, neither edge is a threefold level that lies clear of the other bands, so no split-off energy is given.", "Spins at the valence edge: the band's two branches lie within 1 meV of each other. Near Γ they have no splitting that is linear in k, or one with a coefficient under 0.05 eV Å.", "Spins at the conduction edge: the band's two branches lie within 1 meV of each other. The edge is a valley away from the k-points at which time reversal makes them meet, so it has no linear coefficient.", "The remaining notes are on the crystal's structure and ground state.", "Its volume ends 7% smaller than in the measured structure from which it began. The calculation leaves out thermal and zero-point expansion."]}, "run_times": {"this_property": ["r²SCAN single point (50 atoms, 3×3×3 k-mesh): 30 s on 4 vCPUs (Intel Xeon).", "r²SCAN single point (50 atoms, 75 k-points): 14 s on 16 vCPUs (AMD EPYC).", "r²SCAN single point with band energies, 2 runs (50 atoms, 3×3×3 k-mesh): 10 s (bands at 13 k-points) and 17 s (bands at 28 k-points) on 16 vCPUs (AMD EPYC).", "r²SCAN+SOC single point with band energies (50 atoms, 3×3×3 k-mesh, with a search for the band edges over many further k-points): 62 s on 16 vCPUs (AMD EPYC).", "Together these used 29 vCPU-minutes."]}}